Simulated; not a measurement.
{"formula": "TiNbZn", "space_group": "Fmm2", "property": "Bader charges", "method": {"name": "r²SCAN, with Bader's analysis of the density", "program": "our DFT code", "known_error": "In our tests on over 100 crystals, our DFT code's and VASP's mean charges of an element differed by 0.01 e in the median, and by about 0.3 e at most, in perchlorates, where our DFT code's match a calculation with all the electrons."}, "notes": ["A Bader charge is not an oxidation state: in a salt it's usually smaller, and in an alloy it also counts how the atoms share the space.", "Our own script averages the atoms' charges, and gives any maximum of the density on a bond between two like atoms of a non-metal or metalloid to those atoms.", "Electrons between the atoms, as in an electride, count as an atom's unless the density has a maximum there.", "The remaining notes are on the crystal's structure and ground state.", "r²SCAN can give a metal moments that are too large, or that the real one lacks, and can choose the wrong order."], "caution": "The crystal's structure or ground state is in some doubt; see the notes after the results.", "values": {"mean_charges_e": {"Ti": 0.85, "Nb": -0.12, "Zn": -0.73}, "mean_basin_volumes_Å3": {"Ti": 12.7, "Nb": 19.1, "Zn": 17.5}}, "structure": {"cell": {"a": 3.713, "b": 4.064, "c": 13.06}, "sites": [["Ti", "4a", 0, 0, 0], ["Nb", "4a", 0, 0, 0.3253], ["Zn", "4a", 0, 0, 0.6599]], "relaxed_in": "r²SCAN", "starting_structure": "a calculated one from the Alexandria database"}, "ground_state": {"method": "r²SCAN", "program": "our DFT code", "energy_above_hull_meV_per_atom": 62, "magnetic_order": "antiferromagnetic", "kind_of_order_is_decided_in_this_method": false}, "notes_on_the_results": {"notes": ["The remaining notes are on the crystal's structure and ground state.", "The magnetic order is undecided, since the lowest states are too close to rank with confidence."]}, "run_times": {"this_property": ["Our DFT code, r²SCAN single point with Bader charges (6 atoms, 2,304 k-points, spin-polarised): 57 s on 16 vCPUs (AMD EPYC)."]}}